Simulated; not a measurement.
{"formula": "Cs3TiTe3", "space_group": "C2/m", "property": "effective masses", "method": {"name": "r²SCAN+rVV10 without spin–orbit coupling or phonons, as the bare bands' conductivity masses, averaged over each edge's carriers at 300 K", "program": "The DFT code and BoltzTraP2 26.3.1", "known_error": "We have no test on magnets or on bands as narrow as its holes', whose masses depend strongly on the functional, and whose real carriers often hop as small polarons."}, "notes": ["A carrier's mass is the harmonic mean over directions.", "The distance to the next band is the least at one k-point, among the states within 0.1 eV of the edge.", "The moments are held in their order, which a real crystal may have lost at 300 K. Another order, even of nearly the same energy, can halve or double a heavy mass.", "Values are capped at 50 mₑ. A heavier mass is only rough, and the interpolation's noise can make it far too light.", "Coordinates of k are in the reciprocal axes of the conventional cell.", "The remaining notes are on the crystal's structure and ground state.", "Without a U, the gap in r²SCAN+rVV10 of a compound with moments on an open d shell can be several times too narrow.", "r²SCAN+rVV10 can choose the wrong magnetic order, or give one to a crystal that really has none."], "caution": "Some of these results are doubtful; see the notes after them.", "structure": {"cell": {"a": 9.661, "b": 14.089, "c": 9.614, "beta": 107.54}, "sites": [["Cs", "4g", 0, 0.1599, 0], ["Cs", "4h", 0, 0.3011, 0.5], ["Cs", "4i", 0.3887, 0, 0.1301], ["Ti", "4i", 0.1343, 0, 0.6376], ["Te", "4i", 0.1452, 0, 0.3613], ["Te", "8j", 0.2292, 0.3485, 0.2228]], "relaxed_in": "r²SCAN+rVV10", "starting_structure": "a calculated one from the Alexandria database"}, "values": {"electron_mass_mₑ": 1.0, "electron_masses_by_direction_mₑ": {"at 3° from [101]": 0.72, "along b": 0.85, "at 2° from [10−1]": 3.1}, "electron_density_of_states_mass_mₑ": 1.1, "effective_density_of_conduction_states_at_300_K_per_cm3": 3e+19, "conduction_bottom_at": "zone-boundary point k = (0, 1, 0)", "distance_to_the_next_conduction_band_of_its_spin_eV": 0.08, "hole_mass_mₑ": 30, "hole_masses_by_direction_mₑ": {"at 3° from the normal to the bc plane": 18, "at 3° from c": 36, "along b": "over 50"}, "hole_density_of_states_mass_mₑ": 13, "effective_density_of_valence_states_at_300_K_per_cm3": 1.1e+21, "valence_top_at": "zone-boundary point k = (0, 1, 0.5)", "distance_to_the_next_valence_band_of_its_spin_eV": 1.2}, "ground_state": {"method": "r²SCAN+rVV10", "program": "dft", "energy_above_hull_meV_per_atom": 0, "magnetic_order": "antiferromagnetic"}, "notes_on_the_results": {"notes": ["The valence band comes within 0.02 eV of its top at the zone-boundary point k = (0, 1, 0) too.", "Holes, whose edge lies at the zone-boundary point k = (0, 1, 0.5): 18.4 mₑ at 3° from the normal to the bc plane, 35.6 at 3° from c and 57 along b, with a harmonic mean of 30.0. Their band comes within 0.02 eV of that edge at the zone-boundary point k = (0, 1, 0), where the gap counts as direct. Their density-of-states mass, with all bands and valleys, is 12.5 mₑ. At the edge's own wavevector, the next band of its spin lies 1.27 eV lower. Among the states within 0.1 eV of the edge, that vertical distance falls to about 1.20 eV.", "The gap of these bands, 0.70 eV, is well under HSE06's, 1.87, but HSE06 can overstate the gaps of such compounds, so either may be the nearer."]}, "run_times": {"this_property": ["r²SCAN+rVV10 single point with band energies, 5 runs (14 atoms, 64 k-points, spin-polarised): from 49 s (bands at 32 k-points) to 2.5 min (bands at 320 k-points) on 16 vCPUs, summing to 7.4 min.", "BoltzTraP2, band interpolation and Boltzmann transport (14 atoms, 10 bands, 316 irreducible k-points): 7 s on 4 vCPUs (Intel Xeon).", "Together these used 2.0 vCPU-hours."]}}